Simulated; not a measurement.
{"formula": "ScTi2Al5", "space_group": "I4/mmm", "property": "vacancy", "of": {"defect": "Sc vacancy", "ends_as": "Ti on Sc's site beside a vacancy of Ti", "charge": 0}, "method": {"name": "r²SCAN supercell, relaxed in a fixed cell", "program": "dft", "known_error": "In 25 pure metals the vacancy's energy was 0.3 eV from the measured one on average and up to 1.1 eV off; no alloy or metallic compound was checked, and of magnetic compounds only two oxides, whose O vacancies were 0.3 and 0.9 eV too high."}, "notes": ["Those differ slightly, which adds to the error of any difference between the runs, and can by itself fail a check.", "It is in a supercell of 72 atoms that repeats every 11.9 Å.", "In the compound the chemical potential of Sc is at most its element's, and wherever it is lower, the vacancy costs less by as much."], "caution": "Some of these results are doubtful; see the notes after them.", "values": {"formation_energy_with_its_atom_put_in_its_element_eV": 2.22, "the_same_with_no_atom_moved_eV": 3.12, "element_as": "hcp Sc (space group P6_3/mmc, ferromagnetic in r²SCAN, unlike the real metal; the moments lower that metal by about 40 meV per Sc atom)", "change_of_net_moment_muB": null}, "structure": {"cell": {"a": 4.003, "c": 16.61}, "sites": [["Sc", "2a", 0, 0, 0], ["Ti", "4e", 0, 0, 0.2429], ["Al", "2b", 0, 0, 0.5], ["Al", "8g", 0, 0.5, 0.1289]], "relaxed_in": "r²SCAN", "starting_structure": "a calculated one from the Alexandria database"}, "ground_state": {"method": "r²SCAN", "program": "dft", "energy_above_hull_meV_per_atom": 22, "magnetic_order": "none"}, "notes_on_the_results": {"notes": ["The energy with no atom moved is rough, since it adds the gain by relaxing as found on the relaxation's coarser k-points.", "Relaxing moves the nearest atoms: 12 Al by 0.04 Å inwards on average. One Ti atom moves into the empty site and leaves its own, so the defect is an antisite beside a vacancy of Ti. The distances that shorten by 0.4 Å or more, to under 3.6 Å, are 4 Al–Ti from 4.93 to 2.77 Å and 4 Al–Ti from 6.49 to 2.89 Å.", "Some of its spins oppose each other, with up to 0.5 μB on one atom.", "The final run's finer k-points raised the vacancy's energy by 0.27 eV, which is included, and may be partly the doing of a change in its spins. A learned potential (PET-OMat) gave DFT its first guess, and found no other low minimum by pushing the atoms around this vacancy. The potential also relaxed nearby atoms of other elements into the empty site. Only its lowest result was a further starting structure for DFT, with one Ti moved in from 4.0 Å away. That led to the lowest form. A form with the site still empty could persist behind a barrier, which wasn't calculated. Such a search can miss a still lower form. Also relaxed: the same site from its first guess, 0.67 eV higher (its largest move is Al's 0.16 Å).", "It came out with a moment of 3.7 μB, which isn't settled, since r²SCAN gives false moments to some non-magnetic metals."]}, "run_times": {"this_property": ["The learned potential PET-OMat, relaxations of a supercell with a vacancy (71 atoms, 1 defect position): 29 s on 16 vCPUs (Intel Xeon).", "r²SCAN relaxation in a fixed cell, 2 runs (71 atoms, 16 k-points, 4 steps): 16 s and 42 s (spin-polarised) on 16 vCPUs.", "r²SCAN single point, 7 runs (71 atoms, spin-polarised): from 31 s (16 k-points) to 3.0 min (5×5×5 k-mesh) on 16 vCPUs, summing to 13 min.", "r²SCAN single point, 2 runs (8 atoms): 5 s (144 k-points) and 12 s (1,125 k-points) on 4 vCPUs (Intel Xeon).", "r²SCAN relaxation in a fixed cell, 2 runs (16 k-points): 85 s (72 atoms, 4 steps) and 2.7 min (71 atoms, 5 steps) on 4 vCPUs (Intel Xeon).", "r²SCAN relaxation in a fixed cell, 2 runs (71 atoms, 16 k-points, spin-polarised, 4 steps): 5.8 to 7.6 min each on 16 vCPUs (Intel Xeon).", "r²SCAN single point, 4 runs (71 atoms, 16 k-points, spin-polarised): 2.9 to 8.4 min each on 4 vCPUs (Intel Xeon), summing to 19 min.", "r²SCAN single point (71 atoms, 5×5×5 k-mesh, spin-polarised): 10 min on 16 vCPUs (Intel Xeon).", "r²SCAN single point (71 atoms, 16 k-points, spin-polarised): 19 min on 16 vCPUs (Intel Xeon).", "r²SCAN single point (71 atoms, 16 k-points, spin-polarised): 30 min on 32 vCPUs (Intel Xeon).", "Together these used 33 vCPU-hours.", "Its runs, timed or not, include those on the perfect crystal, but not any shared ones behind its element's energy.", "Besides those, the learned potential PET-OMat, relaxations with an atom of another element moved into the empty site: 19 min on 16 vCPUs (AMD EPYC), for 64 vacancies at once."]}}